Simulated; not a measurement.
{"property": "core-level binding energies and their shifts (XPS)", "surface": "bare α-Al₂O₃(0001)", "species": "MeOH (methanol), adsorbed whole. Its O is bonded to 1 Al of the surface.", "structure_from": "r²SCAN+rVV10 in our DFT code relaxed it, after a search with a learned potential. It's the lowest structure found in which the adsorbate stays whole, and its reactions, which may lead lower, weren't searched for. In that functional it lies at -1.62 eV from the clean slab and the free adsorbate.", "series": ["Core levels after adsorption of water and the alcohols, ROH, on bare α-Al₂O₃(0001), changing the group R", "Core levels after adsorption of MeOH on bare oxides, changing the oxide", "Core levels after adsorption of MeOH on bare Al₂O₃, changing its form and face", "Core levels after adsorption of MeOH on α-Al₂O₃(0001), changing how the surface is ended"], "slab": "The slab was cut from the bulk crystal, with 4 Al–O₃–Al layers, of which the lowest is held. Its back is bare and relaxed. Here its cell has 56 Al, 85 O, C and 4 H in all, on 1.37 nm², which makes 0.73 of the added species per nm².", "definition": "A binding energy is the energy that takes one electron out of that atom's core shell, with the other electrons relaxed and the nuclei held, as in the main line of an X-ray photoelectron spectrum (XPS). It counts from the clean face's vacuum level, with the substrate's own lines held where they are on the clean face, as spectra are aligned in practice. A measured spectrum counts from the sample's Fermi level, and so lies several eV lower, so it's the distances between the lines here, the substrate's included, that compare with one. A shift is this line less the other, so that a positive one is a higher binding energy. Its initial-state part is the change in the depth of the shell's Kohn–Sham level without a hole, and its final-state part is the rest, which is negative where the hole is better screened. Satellites, multiplets and vibrations are left out.", "method": "Plane-wave PAW DFT in VASP 6.6.1, in r²SCAN, HSE06 and PBEsol, all on that one structure, with a cutoff of 450 eV, real-space projectors, Gaussian smearing of 0.05 eV, the Γ point, and the Coulomb kernel cut off across the vacuum. The PAW files are Al_GW, O, C and H. Each energy is the difference of two self-consistent total energies, with and without the hole (ΔSCF). The hole is spherical and has no spin, and the rest of the core is frozen. The runs have no spin. The electron leaves the slab. Our own classical correction turns the thin slab, with a hole in every cell, into a thick solid with one hole. It treats the hole as a charge in a layered dielectric (after Komsa and Pasquarello, Phys. Rev. Lett. 110, 095505, 2013), whose permittivity is the slab's own answer to a field in r²SCAN. With a hole the bands' fillings are held, with few or no empty bands, so VASP's warnings of too few bands and of their order are expected. The energy is minimised until a step gains under 3 meV, or for at most 16 steps (twice, if those still gain over 30), in PBEsol from the ground state's orbitals, and then in each other functional from the last one's. That aims at the state which grows out of the ground state, though where the hole pulls an empty level down, electrons can drift into it. Charges are Bader's, from critic2, and count the hole's own. They're only a rough guide to a shift, since a hole makes its atom's basin swell, and the border between two atoms of one element moves easily. So a species' gain of Bader electrons overstates what the hole draws from the slab, most of all where its atom is bonded to the surface. A bond here is a distance within about 0.4 Å of the sum of two covalent radii.", "scale": "The calculation gives only differences, so each functional is made to match one measured line of each element, which no shift depends on: O 1s at 539.9 eV in H2O gas (as given by Ozaki et al., 2016); C 1s at 290.84 eV in CH4 gas (as given by Wang and Chong, 2025); Al 2p3/2 at 72.7 eV from the Fermi level in aluminium (as given by Preobrajenski et al., 2021), with HSE06 made to match r²SCAN on AlCl3 gas instead. ", "known_errors": "Our lab check was on OH, water and small molecules on oxides, half of them on TiO₂. r²SCAN missed 14 measured shifts between two lines of one element in one sample by 0.30 eV on average, or 11% of their mean size (HSE06 by 0.31 eV and PBEsol by 0.29 eV), and by 1.1 at most, and had the right sign in 14 of the 14 of 0.2 eV or more. It missed 4 distances between lines of unlike elements by 0.34 eV on average, or 0.16% (HSE06 by 0.26 eV and PBEsol by 0.53 eV), and by 0.5 at most. That met our own marks. The scale of Al is set in a metallic crystal, and carries over to other materials less well. On such scales r²SCAN's binding energies of gases were off from measurements by -0.1 to +0.1 eV for Sn, -1.2 to -0.3 eV for Ti, -1.1 to -0.3 eV for Cr, +0.3 to +0.4 eV for Fe and +0.2 to +0.9 eV for Co (at most 0.3%), and no other element was tested. A distance between such a line and another element's has that error too, and shifts between like compounds should be surer. On the molecules by which we chose the PAW files, r²SCAN's shifts differed on average from those of all-electron PySCF, whose whole core relaxes, by 0.03 eV for O (2%; 8 molecules; 0.05 eV in the final-state part alone), 0.05 eV for C (1%; 10 molecules; 0.03 eV in the final-state part alone) and 0.15 eV for Al (6%; 6 molecules; 0.09 eV in the final-state part alone). In tests on a few insulators and semiconductors, a line moved by 0.03 eV on average and 0.16 at most with the holes twice as far apart, at the same coverage (21 holes, in PBEsol); by 0.03 eV on average and 0.10 at most with a thicker slab (9 holes, in PBEsol); by 0.01 eV on average and 0.08 at most with a finer k-mesh (15 holes, in PBEsol); by 0.03 eV on average and 0.13 at most with a cutoff of 600 eV and exact projectors (9 holes, in r²SCAN). Between our thin slabs of one compound, the distance of the substrate's own lines from each other varies by up to about 0.4 eV (0.7 in SrTiO₃). No shift of a surface species from a free molecule was checked against measurements, and such a one also has the error of the face's vacuum level. The lines are for this coverage, and include the field of the species in the other cells. In three PBEsol tests outside metals, a quarter of the coverage moved a line by 0.14 to 0.37 eV, or 14 to 27% of the species' change to the vacuum level. A line also depends on its structure: bonds 0.02 Å shorter moved one molecule's Hf 4f by 0.22 eV.", "substrate": {"about": "Its own lines are of a hole on one atom near the clean slab's middle, which is only 3 Å under its outermost atoms, moved by their initial-state shifts to the mean of that element's atoms there.", "binding_energy_eV": {"Al 2p3/2": {"r²SCAN": 78.69, "HSE06": 78.57, "PBEsol": 78.47}, "O 1s": {"r²SCAN": 535.34, "HSE06": 535.24, "PBEsol": 535.46}}, "electronic_permittivity_in_the_slab's_middle_in_r²SCAN": 3.2, "change_of_the_vacuum_level_from_the_clean_face's_in_r²SCAN_eV": -0.54}, "lines": [{"line": "O 1s", "atom": "O1", "which_is": "O in MeOH, bonded to H and C, and to Al of the surface", "atoms_like_it_with_itself": 1, "bond_lengths_ang": {"H": [0.97], "C": [1.46], "surface Al": [1.9]}, "height_over_the_clean_face's_outermost_heavy_atom_ang": 2.1, "binding_energy_eV": {"r²SCAN": 540.32, "HSE06": 540.32, "PBEsol": 540.31}, "shifts": [{"from": "the substrate's own line", "eV": {"r²SCAN": 4.98, "HSE06": 5.08, "PBEsol": 4.85}, "initial-state_part_in_r²SCAN_eV": 3.69, "final-state_part_in_r²SCAN_eV": 1.29}, {"from": "free MeOH's O bonded to H and C", "eV": {"r²SCAN": 1.22, "HSE06": 1.22, "PBEsol": 1.13}, "initial-state_part_in_r²SCAN_eV": 2.58, "final-state_part_in_r²SCAN_eV": -1.36}], "in_r²SCAN": {"bader_charge_without_and_with_the_hole_e": [-1.28, -0.79], "species'_gain_of_bader_electrons_with_the_hole": 0.13, "correction_for_the_hole's_images_already_included_eV": 2.48}}, {"line": "C 1s", "atom": "C2", "which_is": "C in MeOH, bonded to 3 H and O", "atoms_like_it_with_itself": 1, "bond_lengths_ang": {"H": [1.09, 1.09, 1.09], "O": [1.46]}, "height_over_the_clean_face's_outermost_heavy_atom_ang": 2.8, "binding_energy_eV": {"r²SCAN": 292.76, "HSE06": 292.82, "PBEsol": 292.64}, "shifts": [{"from": "free MeOH's C bonded to 3 H and O", "eV": {"r²SCAN": 0.26, "HSE06": 0.3, "PBEsol": 0.16}, "initial-state_part_in_r²SCAN_eV": 1.33, "final-state_part_in_r²SCAN_eV": -1.07}], "in_r²SCAN": {"bader_charge_without_and_with_the_hole_e": [0.37, -0.61], "species'_gain_of_bader_electrons_with_the_hole": 0.12, "correction_for_the_hole's_images_already_included_eV": 2.57}}, {"line": "Al 2p3/2", "atom": "Al3", "which_is": "surface Al bonded to 3 O, and to O of the species", "atoms_like_it_with_itself": 1, "bond_lengths_ang": {"O": [1.71, 1.71, 1.72], "species O": [1.9]}, "height_over_the_clean_face's_outermost_heavy_atom_ang": 0.3, "binding_energy_eV": {"r²SCAN": 78.63, "HSE06": 78.57, "PBEsol": 78.53}, "shifts": [{"from": "the substrate's own line", "eV": {"r²SCAN": -0.06, "HSE06": -0.01, "PBEsol": 0.05}, "initial-state_part_in_r²SCAN_eV": -0.53, "final-state_part_in_r²SCAN_eV": 0.47}], "in_r²SCAN": {"bader_charge_without_and_with_the_hole_e": [2.48, 2.97], "correction_for_the_hole's_images_already_included_eV": 2.21}}], "agreement_of_the_functionals": {"shifts_whose_sign_they_agree_on": 3, "shifts_whose_sign_they_disagree_on": 0, "other_shifts_within_0.1_eV_of_zero_in_one_or_more": 1, "their_mean_span": "0.15 eV, or 9% of the shifts' mean size"}, "clean_face's_top_atoms'_binding_energies_in_r²SCAN_eV": ["Al bonded to 3 O, 0.0 Å deep: 79.04", "O bonded to 3 Al, 0.1 Å deep: 535.48", "Al bonded to 6 O, 1.0 Å deep: 78.19", "Al bonded to 6 O, 1.3 Å deep: 78.65"], "structure": {"about": "In Å, with z along the outward normal. The atoms with lines are numbered, and the rest of the species and the slab's nearest atoms follow.", "cell_ang": [[12.576, 0.0, 0.0], [-6.288, 10.891, 0.0], [0.0, 0.0, 21.0]], "atoms": ["O1 0.00 0.00 0.00", "C2 1.19 -0.55 0.64", "Al3 -0.30 -0.38 -1.84", "H 2.08 -0.15 0.17", "H 1.14 -0.32 1.70", "H 1.15 -1.63 0.47", "H 0.06 0.97 -0.02", "O 1.24 -0.97 -2.30", "O -1.58 -1.43 -2.27", "O -0.58 1.26 -2.29", "O 1.98 1.65 -2.23", "Al -1.20 -2.95 -3.12", "Al 2.37 0.13 -3.13", "Al -2.09 1.68 -3.13", "O 3.89 -0.28 -2.26", "O -1.83 0.25 -4.43", "O -0.09 -2.02 -4.43", "O 1.00 0.63 -4.43", "O -3.22 0.59 -2.25", "O 0.32 -3.39 -2.25", "Al 1.48 -2.44 -3.41", "Al 0.58 2.19 -3.41", "Al -2.98 -0.90 -3.40", "Al -0.31 -0.38 -5.28", "O 2.88 -3.00 -2.26", "O 0.37 3.69 -2.26"]}, "run_times": ["the ground state of a slab in VASP, in PBEsol and then r²SCAN and then HSE06, with its answer to a field (146 atoms): 1,532 s on 16 vCPUs (AMD EPYC).", "a core hole of a slab in VASP, in PBEsol and then r²SCAN and then HSE06, 3 runs (146 atoms): 714 to 1,297 s each on 16 vCPUs (AMD EPYC)."]}